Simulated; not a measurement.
{"formula": "YPt", "space_group": "Cmcm", "property": "relaxed structure and formation energy", "method": {"name": "r²SCAN", "program": "our DFT code", "known_error": "On alloys and other crystals with few anions or none in our tests, it missed measured formation enthalpies by 0.05 eV per atom and volumes by 1.5% on average. Its competing phases and elements may have used any of our builds. Put on one zero, their energies agreed within 0.13 meV per atom in nine of ten, but about one magnetic run in fifty ended in another state."}, "notes": ["A learned potential took the relaxation's first steps, and DFT finished it. No distortion of lower symmetry was looked for, except any that an order of spins or orbitals brings, so the crystal may be unstable against one.", "The values with spin–orbit coupling rest on a further run, with no atom moved. All the others leave it out. In our tests on six compounds, our DFT code and VASP differed by 0.01 eV per atom on average in the coupling's effect on the formation energy.", "The hull is built from a list of measured and predicted phases of these elements, in the same method. Most of those were relaxed by a learned potential and then loosely by DFT, which in a few left the potential's cell as it was.", "In our tests the cohesive energies of 22 transition metals missed by 0.4 eV per atom on average, and a compound carries its elements' errors in proportion.", "The states at the Fermi level are averaged over about 0.1 eV.", "The formation energy is relative to hcp Y (ferromagnetic in r²SCAN, unlike the real metal; the moments lower that metal by about 40 meV per Y atom) and fcc Pt."], "values": {"formation_energy_eV_per_atom": -1.342, "energy_above_hull_meV_per_atom": 10, "cohesive_energy_eV_per_atom": 6.24, "band_gap_eV": 0.0, "states_at_fermi_level_per_eV_per_atom": 0.68, "unenhanced_sommerfeld_coefficient_mJ_per_K2_per_mol_of_atoms": 1.6, "density_g_per_cm3": 10.65, "volume_Å3_per_atom": 22.13, "magnetic_order": "none", "formation_energy_with_spin_orbit_eV_per_atom": -1.308, "band_gap_with_spin_orbit_eV": 0.0, "states_at_fermi_level_with_spin_orbit_per_eV_per_atom": 0.68, "dimensions_of_bonding": 3, "is_polar": false, "nearest_neighbours_Å": {"Pt–Pt": 2.88, "Y–Pt": 2.89}, "neighbours": {"Y": "7 Pt (1 at 2.89, 4 at 2.97 and 2 at 3.03 Å) and 8 Y (2 at 3.67, 4 at 3.75 and 2 at 3.78 Å)", "Pt": "2 Pt at 2.88 Å and 7 Y (1 at 2.89, 4 at 2.97 and 2 at 3.03 Å)"}, "lowest_mixture_of_other_formulas": [{"formula": "Y5Pt4", "space_group": "Pnma", "share_of_atoms": 0.562, "formation_energy_eV_per_atom": -1.225, "structure_is_from": "the Materials Project"}, {"formula": "Y3Pt4", "space_group": "R-3", "share_of_atoms": 0.438, "formation_energy_eV_per_atom": -1.296, "structure_is_by_analogy": true}], "energy_above_that_mixture_meV_per_atom": -85}, "measured": ["Measured on YPt (phase not stated): formation enthalpy -208 kJ/mol (298 K, high temperature calorimetry).", "Measured on YPt (Pnma): formation enthalpy -208 kJ/mol (powder, direct synthesis calorimetry at 1473 K)."], "structure": {"cell": {"a": 3.781, "b": 10.535, "c": 4.444}, "sites": [["Y", "4c", 0, 0.1384, 0.25], ["Pt", "4c", 0, 0.4131, 0.25]], "relaxed_in": "r²SCAN", "before_relaxation": {"source": "a calculated one from the Alexandria database", "space_group": "Cmcm", "cell": {"a": 3.809, "b": 10.598, "c": 4.458}, "sites": [["Y", "4c", 0, 0.1388, 0.25], ["Pt", "4c", 0, 0.4133, 0.25]]}}, "notes_on_the_results": {"notes": ["The crystal lies 10 meV per atom above another structure of this formula, one from the Materials Project in space group Pnma. That structure has a formation energy of −1.351 eV per atom and 22.0 Å³ per atom, and is listed with 8 atoms in its primitive cell. On its own mesh of k-points, that structure's gap is zero in r²SCAN. The Materials Project or the COD lists a sample in that space group.", "The relaxed crystal is itself among the listed phases, one built by analogy with a form of YPd.", "No lower state came from starting with parallel or opposed spins."]}, "run_times": {"relaxation_and_ground_state": ["The learned potential PET-MAD, first guess at the structure, which DFT may not use (4 atoms): 13 s on 4 vCPUs (AMD EPYC).", "Our DFT code, r²SCAN single point, 16 runs: from 7 s (4 atoms, 120 k-points, spin-polarised) to 26 s (8 atoms, 192 k-points, spin-polarised, light settings) on 4 vCPUs (AMD EPYC), summing to 3.3 min.", "Our DFT code, r²SCAN relaxation (4 atoms, 420 k-points, 6 steps): 15 s on 4 vCPUs (AMD EPYC).", "Our DFT code, r²SCAN relaxation (4 atoms, 2,700 k-points, 6 steps): 20 s on 16 vCPUs (AMD EPYC).", "Our DFT code, r²SCAN single point with band energies (4 atoms, 480 k-points, bands at 418 k-points): 14 s on 4 vCPUs (AMD EPYC).", "Our DFT code, r²SCAN single point with density of states (4 atoms, 1,944 k-points): 29 s on 4 vCPUs (AMD EPYC).", "Our DFT code, r²SCAN+SOC single point with density of states (4 atoms, 1,944 k-points): 24 s on 16 vCPUs (AMD EPYC).", "Together these used 30 vCPU-minutes."]}}